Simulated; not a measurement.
{"material": "amorphous Ge₄₀Ti₂₇Ga₂₅Ta₈ oxide", "family": "optical oxide films and glasses", "design": {"base": "Ge", "second": "Ga", "second_percent": 25, "third": "Ta", "third_percent": 8, "fourth": "Ti", "fourth_percent": 27}, "nominal_atomic_percent": {"Ga": 8.58, "Ge": 13.72, "O": 65.69, "Ta": 2.74, "Ti": 9.26}, "method": "One cell of this glass, which learned potentials quenched from the melt and DFT then relaxed. One cell's values scatter about the glass's. Springs kept the hot anions from pairing. So fast a quench leaves more disorder than a real glass has, and the composition may really crystallise or unmix. VASP then calculated the cells in r²SCAN+rVV10 at one k-point, without spin. A cell counts as relaxed if no force is over 0.15 eV/Å. A learned potential proposes how the ions follow a strain or a field, and directions in which it slides are pinned. That can leave one cell's modulus a fifth too high. The moduli are Voigt's averages, an upper bound. Neighbours are counted within 1.32 times the cation's usual distance to its three nearest anions, and their means are over the cations. The mean bond length averages each kind of bond's median. The formation energy is from the elements' crystals and molecules, whose runs had their own cutoff and k-meshes, with no correction. The electrons' responses are plain r²SCAN's. The spectrum is of independent electrons on a finer mesh, with the empty bands raised by HSE06's shift. Tauc's line is fitted where α is 30,000 to 200,000 per cm, and no gap is given where it ends well below the cells' lowest transitions. The index is at 633 nm, from ε∞ in a finite field, with that spectrum's dispersion.", "check_against_measurements": {"summary": "Against measurements on dense films and bulk glasses of oxides and oxynitrides, this method's mean error, and its root-mean-square error in a change, were: density 1% low and 5% (45 cases); Young's modulus 18% low and 21% (29 cases); index 1% high and 3% (34 cases); dielectric constant κ 3% low and 37% (76 cases); Tauc gap 13% low and 23% (31 cases, and 1 with no value). Over amorphous materials of all sorts, they were 1% high and 2% for 50 bond lengths, and 1% high and 13% for 53 coordination numbers. No formation energy or thermal conductivity was compared.", "properties": {"density": {"bar": "met", "least_change_taken_as_resolved": "12%"}, "Young's modulus": {"bar": "missed, with an error in a change of 21% (23% among films), against a bar of 11% and 64% for predicting no change", "least_change_taken_as_resolved": "26%"}, "refractive index": {"bar": "missed, with an error in a change of 4.1% among films, against a bar of 3.5% and 19% for predicting no change", "least_change_taken_as_resolved": "7%"}, "dielectric constant κ": {"bar": "missed, with an error in a change of 37% (45% among films), against a bar of 15% and 90% for predicting no change", "least_change_taken_as_resolved": "57%"}, "Tauc gap": {"bar": "missed, with an error in a change of 23%, against a bar of 9% and 39% for predicting no change", "least_change_taken_as_resolved": "26%"}, "mean bond length": {"bar": "missed, with an error in a change of 2.7% among films, against a bar of 2% and 22% for predicting no change", "least_change_taken_as_resolved": "4%"}, "mean coordination number": {"bar": "missed, with an error in a change of 13% (15% among films), against a bar of 10% and 69% for predicting no change", "least_change_taken_as_resolved": "17%"}}}, "atoms_in_the_cell": {"Ga": 8, "Ge": 14, "O": 65, "Ta": 2, "Ti": 10}, "density_g_per_cm3": 4.515, "youngs_modulus_gpa": 74.479, "mean_coordination": 4.824, "mean_bond_length_angstrom": 1.861, "formation_energy_ev_per_atom": -2.302, "static_dielectric_constant": 13.953, "refractive_index": 1.96, "tauc_gap_ev": 4.21, "bulk_modulus_gpa": 54.114, "shear_modulus_gpa": 29.308, "electronic_dielectric_constant": 3.699, "hse06_gap_between_levels_at_gamma_ev": 4.095, "failures": [], "structure_from_the_learned_potential": {"cubic_cell_side_angstrom": 10.972, "positions_angstrom": {"Ga": [[7.627, 8.485, 5.672], [7.551, 10.619, 10.164], [3.389, 9.244, 7.343], [10.059, 0.621, 7.667], [10.785, 0.285, 3.327], [2.366, 1.364, 8.299], [0.467, 2.465, 5.956], [6.148, 1.481, 1.478]], "Ge": [[3.248, 7.205, 5.675], [2.374, 0.227, 5.244], [10.896, 8.064, 2.673], [0.602, 0.584, 0.107], [0.571, 3.348, 2.761], [8.922, 5.639, 6.183], [10.892, 6.069, 7.995], [6.26, 4.374, 2.141], [5.023, 2.289, 7.585], [6.868, 3.092, 10.142], [8.19, 6.7, 2.92], [5.114, 3.533, 4.671], [7.224, 7.877, 8.366], [2.72, 4.236, 6.341]], "O": [[2.122, 1.914, 5.237], [0.629, 1.684, 7.746], [6.95, 9.163, 7.244], [3.406, 4.141, 4.648], [6.973, 1.425, 10.755], [2.139, 3.17, 1.913], [6.148, 4.702, 3.932], [3.173, 6.782, 3.963], [5.878, 7.252, 9.269], [0.752, 0.771, 1.826], [0.995, 4.189, 6.247], [7.086, 2.826, 2.281], [7.371, 5.671, 1.786], [2.119, 0.789, 10.144], [1.04, 4.866, 3.517], [8.122, 6.747, 4.71], [8.835, 4.165, 5.189], [4.494, 8.32, 6.187], [8.185, 10.424, 0.92], [8.913, 0.03, 8.952], [3.377, 9.71, 0.551], [3.81, 10.568, 4.473], [6.395, 2.933, 8.502], [5.414, 3.56, 6.36], [10.95, 10.01, 10.547], [2.839, 7.308, 10.277], [8.954, 0.708, 3.493], [4.376, 1.495, 0.781], [5.777, 10.015, 10.398], [4.877, 1.995, 3.867], [9.368, 9.062, 5.433], [1.21, 8.4, 1.603], [4.733, 7.662, 0.993], [10.595, 7.47, 9.026], [8.389, 3.894, 10.315], [3.433, 5.787, 6.686], [1.514, 5.604, 8.494], [10.121, 3.512, 1.781], [0.278, 4.949, 10.66], [6.866, 9.855, 4.605], [0.611, 7.855, 4.247], [6.248, 0.117, 2.66], [5.22, 0.85, 6.493], [1.961, 8.192, 6.505], [10.762, 9.812, 7.568], [7.541, 8.283, 2.604], [9.839, 6.718, 2.311], [2.382, 5.967, 1.367], [3.232, 2.983, 7.52], [5.711, 3.849, 0.289], [9.976, 9.571, 2.763], [3.03, 4.06, 10.35], [7.131, 1.71, 5.028], [10.462, 6.77, 6.366], [9.607, 4.901, 7.747], [0.802, 10.5, 4.779], [10.865, 2.289, 4.007], [9.679, 1.643, 6.155], [4.215, 1.258, 8.883], [2.604, 10.877, 6.988], [7.76, 6.755, 7.076], [10.647, 1.959, 10.485], [8.245, 8.644, 9.614], [3.763, 9.452, 9.068], [4.383, 4.395, 2.169]], "Ta": [[7.973, 10.105, 2.699], [5.591, 0.375, 4.71]], "Ti": [[10.066, 3.614, 10.95], [8.696, 2.324, 4.688], [3.675, 3.247, 0.844], [0.056, 8.643, 5.773], [10.071, 9.195, 9.197], [2.748, 5.239, 3.058], [4.816, 8.311, 10.284], [1.972, 5.544, 10.279], [3.976, 10.956, 10.439], [2.859, 7.798, 1.068]]}}, "structure_relaxed_by_dft": {"cubic_cell_side_angstrom": 10.831, "positions_angstrom": {"Ga": [[7.539, 8.34, 5.344], [7.435, 10.639, 10.069], [3.38, 9.171, 7.184], [9.875, 0.52, 7.521], [10.543, 0.299, 3.327], [2.238, 1.416, 8.167], [0.37, 2.539, 5.808], [6.096, 1.587, 1.564]], "Ge": [[3.274, 7.275, 5.322], [2.24, 0.249, 5.141], [10.818, 7.988, 2.71], [0.452, 0.65, 0.052], [0.501, 3.095, 2.473], [8.868, 5.376, 6.36], [0.088, 5.898, 8.203], [6.168, 4.427, 2.211], [4.886, 2.304, 7.484], [6.815, 3.099, 10.006], [8.23, 6.508, 3.05], [4.91, 3.641, 4.682], [7.23, 7.288, 8.207], [2.483, 4.559, 6.633]], "O": [[1.971, 1.927, 5.05], [0.513, 1.719, 7.6], [6.948, 8.518, 7.034], [3.216, 4.192, 4.572], [7.143, 1.524, 10.803], [2.167, 3.143, 1.786], [5.982, 4.821, 3.967], [3.091, 6.832, 3.601], [5.846, 7.113, 9.273], [0.522, 1.07, 1.777], [0.873, 4.291, 6.038], [7.048, 2.901, 2.416], [7.343, 5.655, 1.823], [2.004, 0.817, 10.03], [0.877, 4.665, 3.296], [8.212, 6.497, 4.862], [8.835, 3.999, 5.257], [4.482, 8.427, 5.871], [7.926, 9.907, 0.863], [8.701, 10.646, 8.77], [3.372, 9.58, 0.596], [3.647, 10.502, 4.284], [6.366, 2.649, 8.419], [5.354, 3.585, 6.342], [10.673, 9.888, 10.564], [3.049, 7.269, 10.238], [8.685, 0.706, 3.322], [4.398, 1.515, 0.712], [5.7, 9.993, 10.184], [4.777, 2.109, 3.785], [9.249, 9.062, 5.324], [1.384, 8.465, 1.834], [4.829, 7.655, 1.148], [0.296, 7.402, 9.142], [8.217, 4.09, 10.087], [3.625, 5.871, 6.326], [1.845, 5.507, 8.136], [10.049, 3.597, 1.396], [0.335, 5.01, 10.069], [6.743, 9.883, 4.616], [0.439, 7.517, 4.317], [6.093, 0.104, 2.586], [4.997, 0.847, 6.415], [1.984, 8.133, 6.291], [10.678, 9.615, 7.533], [7.434, 8.084, 3.134], [9.746, 6.7, 2.181], [2.235, 5.91, 1.244], [3.097, 3.06, 7.426], [5.688, 3.829, 0.323], [9.833, 9.464, 2.681], [3.127, 4.136, 10.131], [6.938, 1.728, 5.023], [10.169, 6.76, 6.694], [9.75, 4.628, 7.861], [0.734, 10.276, 4.661], [10.564, 2.271, 3.855], [9.51, 1.469, 5.967], [4.061, 1.318, 8.788], [2.483, 10.778, 6.89], [7.445, 5.782, 7.342], [10.335, 1.932, 10.124], [8.486, 7.925, 9.275], [3.709, 9.342, 8.934], [4.311, 4.435, 2.092]], "Ta": [[7.787, 9.92, 2.685], [5.408, 0.437, 4.626]], "Ti": [[9.928, 3.681, 10.448], [8.488, 2.285, 4.596], [3.709, 3.249, 0.761], [10.818, 8.453, 5.814], [10.049, 8.888, 9.15], [2.585, 5.043, 3.036], [4.823, 8.218, 10.22], [2.139, 5.637, 10.185], [3.879, 10.805, 10.267], [2.984, 7.697, 1.317]]}}, "run_times": ["melt and quench on the learned potential PET-MAD-S 1.6 (with VASP's single points, to correct its pressure), 6 runs (99 to 102 atoms): 7,697 to 10,318 s each on 4 vCPUs (AMD EPYC).", "r²SCAN+rVV10 relaxation in VASP, 6 runs (99 to 102 atoms): 805 to 11,135 s each on 16 vCPUs (AMD EPYC, Intel Xeon).", "r²SCAN response to a field in VASP, 4 runs (99 to 102 atoms): 2,463 to 4,015 s each on 16 vCPUs (AMD EPYC).", "r²SCAN+rVV10 force constants in VASP, 4 runs (99 to 102 atoms): 1,608 to 2,394 s each on 16 vCPUs (AMD EPYC).", "r²SCAN+rVV10 elastic constants in VASP, 6 runs (99 to 102 atoms): 2,189 to 4,981 s each on 16 vCPUs (AMD EPYC).", "HSE06 levels in VASP, 4 runs (99 to 102 atoms): 371 to 542 s each on 16 vCPUs (AMD EPYC).", "r²SCAN optical spectrum in VASP, 4 runs (99 to 102 atoms): 677 to 1,607 s each on 16 vCPUs (AMD EPYC, Intel Xeon)."]}